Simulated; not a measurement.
{"formula": "Mn3InC", "space_group": "Pm-3m", "property": "magnetocrystalline anisotropy and orbital moments", "method": {"name": "r²SCAN with spin–orbit coupling, in the projected form, by second variation, summed by tetrahedra, without the spins' canting", "program": "dft", "known_error": "On 20 ferromagnetic metals in our tests, given their measured structures and orders, it had the measured easy direction for 16 and the anisotropy constant within a factor of two for 10, but another order can reverse its sign. r²SCAN has no unique form for spins that can tilt. On 60 random magnets with small cells, in the DFT code but with smearing, older PAW data and coarser k-meshes, the spin–orbit part in its multicollinear form, which we trust less, differed from the projected form's by a median of 21%, and had the other sign for 6."}, "notes": ["The anisotropy is for 0 K, and includes the dipolar energy. We haven't tested the orbital moments against measurements.", "The remaining notes are on the crystal's structure and ground state.", "r²SCAN can give a metal moments that are too large, or that the real one lacks, and can choose the wrong order.", "r²SCAN's large moments on Mn made several metals' volumes over 5% too large in our tests."], "caution": "The crystal's structure or ground state is in some doubt; see the notes after the results.", "structure": {"cell": {"a": 4.085}, "sites": [["Mn", "3c", 0, 0.5, 0.5], ["In", "1a", 0, 0, 0], ["C", "1b", 0.5, 0.5, 0.5]], "relaxed_in": "r²SCAN", "starting_structure": "a calculated one from the Materials Project"}, "values": {"anisotropy_constant_MJ_per_m3": -1.52, "anisotropy_energy_meV_per_magnetic_atom": -0.22, "easy_plane_at_right_angles_to": "c", "direction_is_clear_of_the_k_point_error": true, "orbital_moments_μB": {"spins along c": {"Mn": 0.009, "C": -0.003}, "spins along a": {"Mn": 0.009, "C": 0.0}}}, "ground_state": {"method": "r²SCAN", "program": "dft", "energy_above_hull_meV_per_atom": 0, "magnetic_order": "antiferromagnetic", "kind_of_order_is_decided_in_this_method": false}, "notes_on_the_results": {"notes": ["In the calculated order, spins are opposed in 1/3 of the Mn–Mn pairs at 2.89 Å and in 1/3 at 4.09 Å. The real crystal's pattern can be another.", "Spin–orbit coupling is added to the collinear state by second variation. In r²SCAN the spin moments within atomic spheres are Mn ±3.19 and ±2.92; In ±0.06; C ±0.11 μB.", "The spins lie in the plane at right angles to c. Along c they cost 0.215 meV per magnetic atom more, so K = −1.52 MJ/m³, to within about 0.01 from the k-points and how they are summed. The order has less symmetry than the crystal, and this is for the domain whose spins are reversed by the shortest step along c and kept by that along a.", "In meV per magnetic atom, the energy along a less that along c is made of −0.080 from spin–orbit coupling in second variation with smearing, −0.001 from removing the smearing and −0.135 from the dipolar fields between the atoms (without a sample's shape). Half the change in each element's spin–orbit energy is Mn −0.037, In −0.043, C +0.000. That splits what two elements cause together equally between them, and would add up to the first part if second order were exact.", "Orbital moments are means over a site's atoms, projected on orthogonalised (Löwdin) atomic orbitals, in second variation, and positive where parallel to the atom's spin.", "The dipolar part is summed over the spin density of the run without spin–orbit coupling. It leaves out each atom's field on itself, taking an atom to be all the points that lie nearest to it. With touching spheres as the atoms, it would be −0.133 meV per magnetic atom, in place of −0.135.", "In its projected form, r²SCAN sees the spin density only along the direction that is being tested, so a tilt of the spins away from that direction has no exchange field. Symmetry lets the spins cant when they lie along some of these directions. The projected form leaves out the energy of that canting, which can exceed the whole anisotropy, and reverse its sign.", "The finest k-mesh has 3,240 points. The directions' energies are summed on it by tetrahedra, which have no smearing but converge more slowly with the k-mesh. The density, the spin and orbital moments and the elements' shares have a Gaussian smearing of 0.1 eV. The PAW data and the cutoff, of 528 eV, are the defaults of the DFT code.", "The remaining notes are on the crystal's structure and ground state.", "The magnetic order is undecided, since the lowest states are too close to rank with confidence.", "In its magnetic order, a distortion strains the crystal by up to 1.9% and shifts atoms by up to 0.02 Å, which is averaged out in the structure that is given."]}, "run_times": {"this_property": ["r²SCAN single point (10 atoms, 405 k-points, spin-polarised): 10 s on 4 vCPUs (Intel Xeon).", "NumPy and SciPy, dipolar sum over the spin density: 2 s on 4 vCPUs (Intel Xeon).", "r²SCAN single point with force-theorem magnetic anisotropy, continued from the converged state (10 atoms, 405 k-points, 3,240-point k-mesh for the non-self-consistent bands, spin-polarised): 3.5 min on 4 vCPUs (Intel Xeon).", "Together these used 15 vCPU-minutes."]}}